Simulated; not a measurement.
{"formula": "Sr2GaAlSe5", "space_group": "Cmc2_1", "property": "point defect", "of": {"defect": "La on Sr's site", "site": ["Sr", "4a", 0, 0.1231, 0.3794]}, "method": {"name": "HSE06 supercell at one k-point, with the atoms held where r²SCAN+rVV10 left them after a search in PBEsol, and corrected for its size", "program": "VASP 6.6.1, with our DFT code for the band gap and the permittivities, and pydefect 0.10.1 for the correction"}, "notes": ["Charges from +1 to −1 were calculated, in a supercell of 54 atoms whose images lie 11.0 Å apart. There, at one mean-value k-point, away from Γ, VASP relaxed eleven defect structures with PBEsol, and then, with r²SCAN+rVV10, the best at each charge that the defect held. A relaxation stops, often at its first step in the second functional, once it is predicted to gain under 4 meV more in the first or 8 meV in the second, and that gain is counted. One that runs out of steps may have up to 50 meV left. The size correction (after Kumagai and Oba) uses a static permittivity of 12.5 to 16.3 by axis. Of two sites it is on the one that is lowest at a charge of +1, by 0.05 eV in PBEsol. Its other charges were started only there, and on another site its levels may differ.", "Only the nearest neighbours are listed, so longer bonds may be left out.", "A shallow level's depth isn't the hybrid's own, since the model takes its mass and permittivity from the study in r²SCAN.", "The remaining notes are on the crystal's structure and ground state.", "The gap in r²SCAN+rVV10 is typically 20 to 30% too narrow, by our tests."], "caution": "Some of these results are doubtful; see the notes after them.", "values": {"host_band_gap_eV": 2.27, "stable_charges": [1, 0], "transition_levels": [{"charges": "+1/0", "above_valence_band_eV": 2.24, "below_conduction_band_eV": 0.03, "kind": "shallow donor"}]}, "structure": {"cell": {"a": 3.889, "b": 18.713, "c": 12.404}, "sites": [["Sr", "4a", 0, 0.1156, 0], ["Sr", "4a", 0, 0.1231, 0.3794], ["Ga", "4a", 0, 0.4371, 0.2329], ["Al", "4a", 0, 0.2265, 0.6575], ["Se", "4a", 0, 0.0429, 0.6222], ["Se", "4a", 0, 0.2835, 0.0216], ["Se", "4a", 0, 0.3114, 0.2926], ["Se", "4a", 0, 0.3525, 0.687], ["Se", "4a", 0, 0.4956, 0.4007]], "relaxed_in": "r²SCAN+rVV10", "starting_structure": "a calculated one from the Alexandria database"}, "ground_state": {"method": "r²SCAN+rVV10", "program": "our DFT code", "energy_above_hull_meV_per_atom": 67, "magnetic_order": "none"}, "notes_on_the_results": {"notes": ["VASP then ran HSE06 on two of the defect's structures and on the perfect cell, with the atoms held. Those are the states that were stable in r²SCAN or might become so, with any other spin that lay lowest in PBEsol but that neither of the two could hold, and the hybrid hasn't tested any other charge. The valence-band top is the perfect cell's highest level, moved by r²SCAN's step from its k-point to the true top, and the gap of 2.3 eV is HSE06's by our DFT code.", "As the Fermi level rises through the gap, the defect's charge goes from +1 to 0. (+1/0) is shallow: no deeper state of its electron was found, and a hydrogen-like model with a calculated band mass of 0.41 free-electron masses binds it by roughly 0.028 eV. No negative state was found to be stable in the gap.", "Counting from the valence-band top, the study from r²SCAN+rVV10's energies, in the same gap, has (+1/0) shallow, about 0.028 eV from the conduction-band bottom by a hydrogen-like model.", "At a charge of +1, it has 8 Se at 3.04 to 3.63 Å, where Sr had 8 Se at 3.09 to 3.69 Å.", "In HSE06 some of the charge is in a band at a charge of 0, so that state is left out.", "Where La has a partly filled d or f shell, its levels are less sure, since its structures and spins come from semilocal functionals, and a hybrid too can misplace such a shell. At a charge of −1 the extra electrons spread widely from each of the search's usual starting structures that settled in PBEsol, whose conduction band lies too low. A DX centre isn't ruled out.", "These further numbers aren't settled. A state at a charge of 0 isn't counted, since some of the charge is in a band. If it is counted, then by HSE06's own states, at +1 and 0, (+1/0) lies 0.30 eV inside the conduction band. The energy of so spread an electron depends on the cell. At its one k-point, the perfect crystal's lowest empty level lies 0.62 eV above the conduction-band bottom, and the electron gains up to 0.10 eV by exchange with itself."], "on_the_method": {"known_error": "Twenty donors' levels were 0.13 eV from measured ones on average, but the eight deeper than 0.1 eV were 0.3 off and the worst 1.2."}}, "run_times": {"this_property": ["Our DFT code, r²SCAN single point, 2 runs (18 atoms): 13 s (20 k-points) and 39 s (80 k-points) on 4 vCPUs (AMD EPYC).", "Our DFT code, r²SCAN single point with band energies (18 atoms, 20 k-points, bands at 48 k-points): 17 s on 16 vCPUs (AMD EPYC).", "Our DFT code, r²SCAN single point with band energies, 2 runs (18 atoms): 20 s (20 k-points, bands at 8 k-points) and 31 s (81 k-points, bands at 4 k-points) on 4 vCPUs (AMD EPYC).", "Our DFT code, HSE06 single point with band energies (18 atoms, 20 k-points, bands at 1 k-point): 3.3 min on 16 vCPUs (AMD EPYC).", "Our DFT code, r²SCAN DFPT Γ-point phonons, permittivity and Born charges with their ground state (18 atoms, 40 k-points, further k-points of its own for the field's response): 2.8 min on 16 vCPUs (AMD EPYC).", "pydefect, finite-size charge corrections, 16 runs: 2 to 4 s each on 4 vCPUs, summing to 42 s.", "Its runs, timed or not, include those on the perfect crystal, and the semilocal search for the defect's structures."]}}